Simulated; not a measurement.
{"formula": "Zr5FeRh2", "space_group": "Pbam", "property": "orbital make-up of the electronic states", "method": {"name": "r²SCAN, with Löwdin's projections of the states", "program": "our DFT code", "known_error": "In our tests on 61 crystals, our DFT code and VASP agreed within 0.05 eV on a centre and 1 point on a share nine times in ten, but another choice of orbitals often changes a share by 10 to 60% of itself, and typically moves a centre by 0.1 eV, or by 0.3 for an early metal's d and 0.7 for a metal's p."}, "notes": ["Our DFT code projects the states on free atoms' orbitals, made orthogonal by Löwdin's method, and our own script averages over energy, so counts and shares are approximate.", "A shell's centre is the mean energy of the middle 80% of its filled states, over all its element's atoms, and its marks are the means around their 10% and 90% points. Its count includes its share of the bonds, so a formally empty shell has one too.", "Energies are from the Fermi level, and states are counted down to −12 eV, or −17 for Zr 4d. A shell may have gaps between its marks, so its centre is a mean and needn't be a level. Weight in a distant band can pull a mark far out, and the centre too.", "Densities of states are of both spins, and are converged to about 5%, except beside narrow peaks and in dips. Those at the Fermi level are averaged over about 0.1 eV, so beside a steep edge they take in its tail.", "The rest of the states lies in shells that aren't named, such as most elements' outer s, or in no orbital, as between the atoms. Most metals' empty p shells aren't projected on, so their neighbours' counts and shares take in part of that weight.", "The remaining notes are on the crystal's structure and ground state.", "r²SCAN puts the magnetic metals Cr, Fe and Co too low in energy beside many of their compounds, so one that has been made can seem unstable, most of all where that element is among its competing phases."], "structure": {"cell": {"a": 7.066, "b": 10.21, "c": 4.269}, "sites": [["Zr", "2a", 0, 0, 0], ["Zr", "4g", 0.1478, 0.2982, 0], ["Zr", "4h", 0.1806, 0.5837, 0.5], ["Fe", "2c", 0, 0.5, 0], ["Rh", "4h", 0.073, 0.8487, 0.5]], "relaxed_in": "r²SCAN", "starting_structure": "a calculated one from the Alexandria database"}, "values": {"filled_shells": {"Zr 4d": {"electrons_per_atom": 3.0, "centre_eV": -2.12, "lower_mark_eV": -3.8, "upper_mark_eV": -0.3}, "Fe 3d": {"electrons_per_atom": 7.0, "centre_eV": -1.96, "lower_mark_eV": -2.9, "upper_mark_eV": -1.1}, "Rh 4d": {"electrons_per_atom": 8.3, "centre_eV": -2.89, "lower_mark_eV": -3.9, "upper_mark_eV": -1.5}}, "states_at_the_fermi_level_per_eV_per_atom": 0.68, "mean_states_per_eV_per_atom_in_ranges_from_the_fermi_level": {"−1.5 to 0 eV": 0.81, "−0.3 to 0 eV": 0.82, "0 to 0.3 eV": 0.86, "0 to 1.5 eV": 0.96}, "shares_at_the_fermi_level_percent": {"Zr 4d": 70, "Rh 4d": 10, "Fe 3d": 4, "the rest": 16}, "states_at_the_fermi_level_per_eV_per_atom_of_its_element": {"Zr 4d": 0.76, "Fe 3d": 0.21, "Rh 4d": 0.27}}, "ground_state": {"method": "r²SCAN", "program": "our DFT code", "energy_above_hull_meV_per_atom": 110, "magnetic_order": "none"}, "notes_on_the_results": {"notes": ["Within 1.5 eV of the Fermi level the density of states, per eV and atom and averaged over about 0.1 eV, is highest (1.12) at +1.25 eV. Within 1.5 eV of the Fermi level it is lowest (0.68) at the Fermi level."]}, "run_times": {"this_property": ["Our DFT code, r²SCAN single point with density of states (16 atoms, 160 k-points, 1,050-point k-mesh for the density of states): 32 s on 16 vCPUs (AMD EPYC)."]}}